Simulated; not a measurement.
{"formula": "MnPd3", "space_group": "Pm-3m", "property": "phonon-limited electrical resistivity", "method": {"name": "Harmonic phonons and their coupling to each spin's electrons by linear response in PBEsol, without spin–orbit coupling, and then the Boltzmann equation with the spins held in the ground state's order, whose result our own script scales to the converged plasma energies", "program": "dft", "known_error": "It leaves out magnons and disorder of the spins, and in our tests it gave 0.24 to 0.79 times the measured resistivities of seven magnets that are ordered at 300 K, and Fe's current a polarisation of 21%, against 77% measured in a film (arXiv:2412.20531)."}, "notes": ["Its metals are perfectly ordered here, and a real alloy of them may not be. The resistivity is the ordered model's. Scattering by disorder is left out, and can far outweigh the phonons', so the disordered alloy's may be many times higher.", "The mesh of phonons stands for a supercell 12 Å wide.", "The resistivity that is given without an axis is the inverse of the conductivity's mean over directions, any mean free path is a mean too, and each plasma energy a root mean square.", "Magnons and disorder of the spins are left out. They add to the resistivity and mix the two spins' currents, the more so the nearer the ordering temperature is, which isn't calculated here.", "A magnet's phonons are interpolated plainly, with no correction from the mesh for the Fermi surface, which can put λ a fifth or more off.", "These numbers are for spins that are held in order, which can itself make directions differ. If the real crystal orders only below 300 K, or not at all, then at 300 K its current isn't polarised, and any disordered moments may scatter more than the phonons do.", "It's in PBEsol since we don't run r²SCAN's linear response on magnets.", "The remaining notes are on the crystal's structure and ground state.", "r²SCAN can give a metal moments that are too large, or that the real one lacks, and can choose the wrong order."], "caution": "Some of these results are doubtful; see the notes after them.", "structure": {"cell": {"a": 3.901}, "sites": [["Mn", "1a", 0, 0, 0], ["Pd", "3c", 0, 0.5, 0.5]], "relaxed_in": "r²SCAN", "starting_structure": "a calculated one from the Open Quantum Materials Database"}, "values": {"resistivity_300K_microohm_cm": 17, "resistivity_by_axis_300K_microohm_cm": {"a": 14, "c": 35}, "current_weighted_mean_free_path_300K_nm": 11, "size_of_the_currents_spin_polarisation_percent": 0, "carriers_by_spin": {"each": {"plasma_energy_eV": 2.8, "states_at_fermi_level_per_eV_per_atom": 0.49, "electron_phonon_coupling_lambda": 0.24, "transport_electron_phonon_coupling": 0.25}}}, "ground_state": {"method": "r²SCAN", "program": "dft", "energy_above_hull_meV_per_atom": 0, "magnetic_order": "antiferromagnetic", "kind_of_order_is_decided_in_this_method": false}, "notes_on_the_results": {"notes": ["The values aren't for the structure given, but for the one to which it relaxes again in PBEsol, where its volume is 3.8% smaller. The moments within its atoms' spheres are 9% below the ground state's.", "The two spins conduct alike along every direction, so the current isn't polarised.", "Any mean free path isn't scaled to the converged plasma energies, and its convergence wasn't checked. With an eighth of the points on the mesh for the Fermi surface, the resistivity differs by up to 4%. For any spin that carries much of the current, the full mesh's density of states is within 3% of the converged one. The phonons' own mesh wasn't refined. The phonons were calculated directly at none of the wavevectors that would double the magnetic cell, so an instability there could be missed.", "The remaining notes are on the crystal's structure and ground state.", "The magnetic order is undecided, since the lowest states are too close to rank with confidence."]}, "run_times": {"this_property": ["PBEsol single point, 2 runs (16 atoms, spin-polarised): 12 s (32 k-points) and 73 s (392 k-points) on 4 vCPUs (Intel Xeon).", "PBEsol relaxation (16 atoms, 196 k-points, spin-polarised, 6 steps): 25 s on 16 vCPUs (Intel Xeon).", "PBEsol DFPT electron–phonon coupling with its ground state and Boltzmann resistivity (16 atoms, 243 k-points, 9-point q-mesh, 4,608-point fine k- and q-mesh, spin-polarised): 2.1 h on 60 vCPUs (Intel Xeon).", "Together these used 127 vCPU-hours."]}}